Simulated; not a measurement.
{"formula": "Ba4SnP", "space_group": "P4/mmm", "property": "Mössbauer parameters", "of": {"nucleus": "119Sn"}, "method": {"name": "r²SCAN", "program": "dft", "known_error": "In our tests its isomer shifts missed 27 measured ones by 0.12 mm/s on average, and its splittings were typically a quarter off, and too large for tin(II)."}, "notes": ["The parameters are for atoms at rest. Velocities are for the γ ray of 23.87 keV. The splitting has the sign of eQVzz, for the excited level's tabulated quadrupole moment Q of −132 mb (Stone, IAEA, INDC(NDS)-0833, 2021).", "The hyperfine field rests on the calculated magnetic order, leaves out its orbital and dipolar parts, and isn't given as a value. At Sb in Pd₂MnSb it was 15% too large (Phys. Rev. C 13, OSTI 7362589).", "The isomer shift is against CaSnO₃ or SnO₂, from the density at the nucleus by a straight line that is fitted to the measured shifts of 27 sites. How well it ranks similar crystals hasn't been tested.", "Spin–orbit coupling is left out, which can move the gradients at and beside Sn. In our tests it moved some heavy elements' by next to nothing, and Bi's in Bi₂Se₃ by over half.", "The gradients are those of the magnetic state, whose order, uneven filling of the orbitals or slight distortion can give a site a gradient or an asymmetry that the structure's symmetry forbids."], "caution": "The crystal's structure or ground state is in some doubt; see the notes after the results.", "structure": {"cell": {"a": 5.671, "c": 8.057}, "sites": [["Ba", "4i", 0, 0.5, 0.2682], ["Sn", "1a", 0, 0, 0], ["P", "1d", 0.5, 0.5, 0.5]], "relaxed_in": "r²SCAN", "starting_structure": "a guess, made by putting other elements into a known structure and scaling its cell"}, "values": {"sites": {"Sn": {"isomer_shift_mm_per_s": 1.88, "quadrupole_splitting_mm_per_s": 0.03, "Vzz_1e21_V_per_m2": -0.33, "asymmetry": 0, "Vzz_axis": "along c", "contact_hyperfine_field_T": null}}}, "ground_state": {"method": "r²SCAN", "program": "dft", "energy_above_hull_meV_per_atom": 32, "magnetic_order": "ferromagnetic", "kind_of_order_is_decided_in_this_method": false}, "notes_on_the_results": {"notes": ["At Sn the calculation gives a contact hyperfine field of +3.1 T, counted as positive along the crystal's net spin moment.", "By Löwdin's projections, Sn's valence shell holds 1.37 s and 3.31 p electrons, of which the p orbital along the axis of Vzz holds 1.09 electrons, and the two across it 1.11 each on average. These counts move charge from anions to cations, so they compare only between sites with like neighbours, and to about 0.03 electron. In our tests an imbalance of under 0.2 electron followed the gradient poorly. In a few test crystals an s electron was worth about +3.6 mm/s of shift, and a p electron −0.4.", "The remaining notes are on the crystal's structure and ground state.", "The magnetic order is undecided, since a rougher run with opposed spins, which are slight within the atomic spheres, ended near or below parallel spins and wasn't followed up. DFT often gives a metal weak moments that the real one lacks, so this one's may not be real."]}, "run_times": {"this_property": ["r²SCAN single point with electric field gradients, 2 runs (6 atoms, spin-polarised): 26 s (720 k-points) and 2.0 min (1,536 k-points) on 16 vCPUs.", "r²SCAN single point (6 atoms, 360 k-points, spin-polarised): 63 s on 4 vCPUs (AMD EPYC).", "Together these used 43 vCPU-minutes."]}}